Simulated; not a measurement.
{"formula": "InAsO4·H2O", "space_group": "P-1", "property": "surface energy and band edges", "of": {"face": "(1 -1 0)", "termination": "H (out of OH2), with OH (out of OH2) at 0.33 Å and O at 0.70 Å beneath it as cut"}, "method": {"name": "r²SCAN on a slab, with HSE06 for the band edges that are marked so", "program": "dft", "known_error": "In our tests on ten faces, ionisation energies were on average 0.4 eV off in HSE06 and 0.8 in r²SCAN, and up to 1.1 and 1.7 too low (MgO), and seven faces' affinities 0.3 and 0.4 eV off on average, and up to 0.9 and 1.2; the surface energy is untested."}, "notes": ["The band edges are the crystal's own, and leave out the face's states in the gap.", "The cut isn't flat, but goes round some atoms.", "The slab is bare and stoichiometric. A learned potential (PET-OMat) chose its cut and starting positions, from which r²SCAN relaxed it, with its middle held. A reconstruction may have been missed.", "The remaining notes are on the crystal's structure and ground state.", "The gap in r²SCAN is typically 20 to 30% too narrow, by our tests."], "structure": {"cell": {"a": 5.522, "b": 5.707, "c": 6.715, "alpha": 98.67, "beta": 94.57, "gamma": 107.32}, "sites": [["In", "2i", 0.1328, 0.2271, 0.219], ["H", "2i", 0.3927, 0.8622, 0.2608], ["H", "2i", 0.428, 0.8834, 0.7905], ["As", "2i", 0.2367, 0.3795, 0.7432], ["O", "2i", 0.0557, 0.262, 0.5194], ["O", "2i", 0.1453, 0.1522, 0.889], ["O", "2i", 0.1831, 0.6417, 0.8548], ["O", "2i", 0.4177, 0.0416, 0.2703], ["O", "2i", 0.4459, 0.5661, 0.2607]], "relaxed_in": "r²SCAN", "starting_structure": "a measured one from the Crystallography Open Database", "slab": {"atoms": 90, "thickness_A": 22.6, "surface_cell": {"a": 6.66, "b": 6.71, "gamma": 101.3}}}, "values": {"surface_energy_J_per_m2": 0.55, "ionisation_energy_eV": 7.86, "electron_affinity_eV": 4.69, "ionisation_energy_hse06_eV": 8.75, "electron_affinity_hse06_eV": 4.4, "gap_at_face_eV": 2.76, "filled_surface_states_above_valence_top_eV": 0.41, "tensile_surface_stress_averaged_over_directions_N_per_m": 1.0, "outer_atoms_move_out_from_slab_middle_A": {"H": -0.01}}, "ground_state": {"method": "r²SCAN", "program": "dft", "energy_above_hull_meV_per_atom": 0, "magnetic_order": "none"}, "notes_on_the_results": {"notes": ["The cut breaks 4.6 In–O (2.14 Å) bonds per nm², besides 4.6 H···O (1.80 Å) hydrogen bonds, for the two new faces together."]}, "run_times": {"this_property": ["The learned potential PET-OMat, first guess at the structure, which DFT may not use (18 atoms): 11 s on 4 vCPUs (AMD EPYC).", "The learned potential PET-OMat, screening and relaxations of candidate slabs, 3 runs (at most 128 atoms): from 2.2 min (1 face) to 12 min (13 faces) on 16 vCPUs, summing to 17 min.", "r²SCAN relaxation in a fixed cell, 8 runs (9 k-points, cell with vacuum): from 19 s (36 atoms, 7 steps) to 2.2 min (90 atoms, 8 steps) on 16 vCPUs (Intel Xeon), summing to 5.3 min.", "r²SCAN single point, 9 runs (cell with vacuum): from 13 s (54 atoms, 4 k-points) to 70 s (90 atoms, 12 k-points) on 16 vCPUs (Intel Xeon), summing to 4.1 min.", "r²SCAN single point, 6 runs: from 23 s (18 atoms, 60 k-points) to 56 s (36 atoms, 6 k-points, cell with vacuum) on 4 vCPUs (Intel Xeon), summing to 3.9 min.", "r²SCAN single point with band energies, 4 runs (cell with vacuum): from 52 s (54 atoms, 12 k-points, bands at 29 k-points) to 69 s (90 atoms, 12 k-points, bands at 20 k-points) on 16 vCPUs (Intel Xeon), summing to 3.9 min.", "r²SCAN single point with band energies, 2 runs (18 atoms, bands at 1 k-point): 14 s (30 k-points) and 19 s (48 k-points) on 4 vCPUs (Intel Xeon).", "HSE06 single point with band energies (18 atoms, 30 k-points, bands at 1 k-point): 14 s on 16 vCPUs (Intel Xeon).", "HSE06 single point, 4 runs (cell with vacuum): from 44 s (54 atoms, 4 k-points) to 90 s (36 atoms, 6 k-points) on 16 vCPUs (Intel Xeon), summing to 4.0 min.", "Together these used 9.5 vCPU-hours.", "These runs were for 4 cuts of its faces together."]}}